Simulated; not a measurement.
{"material": "amorphous Al₆₀Hf₄₀ oxide", "nominal_atomic_percent": {"Al": 22.22, "Hf": 14.81, "O": 62.96}, "how_its_cells_were_made": "The learned potential PET-MAD-S 1.6 cooled 6 melts of about 99 atoms (starting temperature 3600 to 4400 K) at 80 to 97 K/ps, with its pressure corrected to DFT's, to 45% of their starting temperature, and then to 300 K in a few ps. VASP, in r²SCAN+rVV10 without spin, then relaxed each glass's atoms and volume at 0 K. Springs kept the hot anions from pairing. So fast a quench leaves more disorder than a real glass has, and the composition may really crystallise or unmix.", "cell": "Number 3 of 6. One cell's values scatter about the glass's.", "atoms_in_the_cell": {"Al": 22, "Hf": 14, "O": 61}, "structure": {"method": "A learned potential's quench, last relaxed in r²SCAN+rVV10 by our DFT code.", "cubic_cell_side_angstrom": 10.22, "positions_angstrom": {"Al": [[7.53, 1.88, 9.15], [10.13, 7.82, 0.95], [5.26, 7.97, 5.05], [9.82, 0.5, 9.49], [2.6, 7.74, 2.65], [7.91, 9.78, 1.32], [9.86, 4.88, 5.94], [1.5, 4.02, 3.35], [7.42, 6.26, 5.09], [0.04, 6.27, 3.42], [9.95, 3.05, 8.26], [7.23, 3.4, 6.22], [8.27, 3.53, 3.66], [7.63, 8.89, 6.9], [4.39, 1.14, 9.58], [2.75, 3.8, 6.21], [4.7, 3.57, 8.16], [5.03, 9.15, 1.38], [0.37, 8.31, 8.22], [2.19, 1.28, 4.15], [1.86, 10.16, 1.29], [2.13, 1.13, 8.35]], "Hf": [[4.67, 8.47, 8.3], [9.8, 1.37, 6.06], [6.07, 3.21, 1.37], [1.91, 5.78, 8.78], [2.42, 6.73, 5.69], [4.62, 6.04, 0.16], [2.51, 2.88, 0.82], [7.44, 6.49, 1.92], [4.16, 5.49, 3.33], [7.34, 5.57, 8.37], [7.15, 0.7, 3.96], [9.32, 4.14, 0.56], [4.89, 0.85, 6.3], [9.86, 8.98, 4.21]], "O": [[8.54, 5.82, 6.61], [5.81, 9.65, 4.77], [4.11, 7.81, 6.45], [5.51, 4.34, 9.68], [7.93, 5.7, 0.06], [5.94, 6.6, 3.98], [0.87, 8.21, 2.57], [8.11, 0.32, 10.0], [4.96, 9.71, 9.96], [5.9, 6.91, 8.8], [1.8, 2.92, 4.75], [0.65, 7.32, 9.67], [3.56, 7.6, 4.12], [4.52, 2.05, 0.97], [8.88, 8.33, 7.94], [3.58, 0.66, 4.88], [0.72, 3.64, 1.78], [9.86, 6.14, 1.68], [1.91, 1.28, 2.42], [4.12, 2.7, 6.59], [7.77, 2.61, 0.6], [3.39, 7.26, 9.35], [6.18, 4.33, 7.25], [0.85, 0.22, 4.86], [5.81, 1.92, 8.68], [0.18, 2.2, 9.83], [3.38, 4.84, 7.72], [1.81, 5.82, 3.56], [1.14, 2.24, 7.27], [6.79, 7.57, 6.07], [6.69, 2.47, 3.15], [8.06, 4.47, 2.23], [8.72, 10.03, 2.91], [5.62, 5.08, 1.91], [5.76, 7.54, 1.24], [0.28, 4.62, 9.03], [6.7, 1.79, 5.8], [3.43, 6.52, 1.77], [1.3, 5.0, 6.44], [9.18, 3.33, 6.49], [6.34, 10.09, 2.11], [8.38, 8.12, 1.15], [8.57, 9.83, 5.61], [0.78, 10.06, 8.24], [3.61, 5.06, 5.2], [3.64, 0.21, 7.86], [8.54, 7.01, 3.78], [9.91, 4.61, 4.15], [8.89, 1.34, 7.93], [2.82, 4.79, 0.09], [7.33, 4.46, 4.83], [3.22, 3.78, 2.62], [2.5, 0.78, 10.14], [3.31, 2.56, 9.0], [3.27, 9.17, 1.85], [8.25, 3.63, 8.76], [6.14, 9.65, 7.44], [0.27, 9.67, 0.63], [8.91, 2.02, 4.35], [0.5, 7.34, 4.98], [1.6, 7.41, 7.37]]}}, "density": {"method": "The volume that VASP's r²SCAN+rVV10 gave after the learned potential's quench.", "known_error": "It was 4% from the measured density (root mean square) in 45 oxide glasses and dense films.", "g_per_cm3": 6.33}, "thermal_conductivity": {"method": "Calculated by the harmonic theory of Allen and Feldman, in r²SCAN+rVV10 without spin, by our plane-wave PAW DFT code. That relaxed the cell's atoms again at its volume, to 0.003 eV/Å, and found its force constants by perturbation theory, at 500 eV and Γ. They were interpolated to 4×4×4 wavevectors, with the long-ranged forces of the Born charges. A mode's diffusivity sums its couplings to the others by the heat flux, and we gave that sum's delta function a Gaussian's standard deviation of 1.4 meV, which is four spacings of the lower half of the modes. The modes have Bose–Einstein statistics, and the structure is frozen at every temperature. Anharmonicity, the long free paths of sound waves, any electrons' heat and a film's interfaces are left out.", "known_error": "It usually reads low, and it failed its check on films. For about 55 bulk oxide glasses at room temperature, it gave a median 0.8 of the measured value, and 0.65 to 1.1 for eight in ten. About a quarter of those were measured as diffusivities, which we multiplied by our own heat capacities. For 19 oxide and nitride films the median was 0.8 too, but that range was 0.5 to 1.6, and it predicted the changes between one laboratory's films no better than assuming none. In–Zn and In–Ga–Zn oxides read 0.45 to 0.75, and no oxide of Hf or Zr could be checked. Other temperatures are nearly unchecked, and the cold values can be much lower still, as Si₃N₄'s was at 100 K.", "at_300_k_w_per_m_k": 1.0, "along_x_y_and_z_at_300_k_w_per_m_k": [1.04, 0.988, 0.974], "by_temperature_w_per_m_k": {"100 K": 0.386, "150 K": 0.599, "200 K": 0.772, "250 K": 0.903, "300 K": 1.0, "400 K": 1.12, "500 K": 1.2, "600 K": 1.24}}, "dielectric_response": {"method": "Perturbation theory in r²SCAN+rVV10 by our DFT code, on a shifted 2×2×2 mesh, with the ions' part from the harmonic modes at Γ. One soft mode can dominate that part in a cell.", "known_error": "These weren't themselves checked against measurements. In 356 oxide cells both constants were a median 2% above those of a method in VASP, whose static constant erred by about 25% against measured oxides. That one was 1.6 to 1.8 times too high for five of nine films with much La or Zr, and only 0.4 to 0.6 of the four highest measured constants, those of Nb₂O₅, SrTa₂O₆, LaLuO₃ and a bismuth borate.", "electronic_dielectric_constant": 3.59, "static_dielectric_constant": 14.8, "mean_born_charges_e": {"Al": 2.94, "Hf": 4.76, "O": -2.15}}, "run_times": ["r²SCAN+rVV10 relaxation, perturbation theory with a field and Allen–Feldman sums in our DFT code (97 atoms): 458 s on 16 vCPUs (AMD EPYC)."]}